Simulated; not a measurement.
{"formula": "Rh", "space_group": "Fm-3m", "property": "sound speeds, the Debye temperature, and rough estimates of the thermal conductivity", "method": {"name": "Christoffel's equation for sound, starting from the crystal as relaxed in rVV10", "program": "VASP 6.6.1", "run_in": "rVV10", "by_quantity": ["Debye temperature, longitudinal speed of sound, transverse speed of sound: rVV10, from the elastic constants"], "in_general": "The elastic constants, from strained cells in the ground state's own method, give the speeds and the Debye temperature. Cahill's model gives the conductivity of a glass, and Slack's formula a rough one for the crystal, with no scattering calculated and the anharmonicity guessed from Poisson's ratio. In our test on 51 measured crystals, with r²SCAN's elastic constants, Slack's was typically off by a factor of 2.6, either way. The ground state's own program gives the stresses. Our own scripts fit the elastic constants to them, and apply the published formulas."}, "structure": {"cell": {"a": 3.867}, "sites": [["Rh", "4a", 0, 0, 0]], "relaxed_in": "rVV10", "starting_structure": "a measured one from the Crystallography Open Database"}, "values": {"longitudinal_sound_speed_of_a_polycrystal_in_km/s": 6.05, "shear_sound_speed_of_a_polycrystal_in_km/s": 3.47, "Debye_mean_of_the_sound_speeds_in_km/s": 3.84, "highest_sound_speed_in_any_direction_in_km/s": 6.33, "lowest_sound_speed_in_any_direction_in_km/s": 3.0, "acoustic_impedance_of_a_polycrystal_in_MRayl": 71.5, "Debye_temperature_from_the_elastic_constants_in_K": 469, "least_lattice_thermal_conductivity_at_300_K_by_Cahill's_model_in_W/(m_K)": 1.05, "lattice_thermal_conductivity_at_300_K_by_Slack's_formula_in_W/(m_K)": null}, "notes_on_the_results": {"notes": ["Sound, from the elastic constants by VASP's rVV10: in a polycrystal 6.05 km/s lengthwise and 3.47 in shear, from a bulk modulus of 243 GPa, a shear modulus of 142 GPa and a density of 11.82 g/cm³. Its acoustic impedance is 71.5 MRayl.", "The three waves' speeds in km/s are 5.70, 3.83 and 3.83 along a. Over all directions they range from 3.00 to 6.33.", "Debye temperature: 469 K, from a mean speed of 3.84 km/s, which is over the single crystal's directions and weights the slowest waves most.", "Cahill's model gives 1.05 W/(m K) at 300 K for the conductivity that its lattice would have as a glass, which is roughly the least that it could have.", "In rVV10 it is a metal, whose electrons carry and scatter heat, so Slack's estimate is left out."]}, "run_times": {"this_calculation": ["The learned potential PET-OMat, finite-difference Hessian to precondition DFT's relaxation, 2 runs (1 atom): 1 s each on 4 vCPUs (Intel Xeon).", "VASP, rVV10 relaxation in a fixed cell for the elastic constants, 2 runs (1 atom, 30×30×30 k-mesh, 1 step): 77 s to 1.9 min each on 16 vCPUs.", "Together these used 51 vCPU-minutes."]}}